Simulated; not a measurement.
{"formula": "Hf3Zr", "space_group": "Imm2", "property": "relaxed structure and formation energy", "method": {"name": "r²SCAN", "program": "dft", "known_error": "On alloys and other crystals with few anions or none in our tests, it missed measured formation enthalpies by 0.05 eV per atom and volumes by 1.5% on average. Its competing phases and elements may have used any of our builds. Put on one zero, their energies agreed within 0.13 meV per atom in nine of ten, but about one magnetic run in fifty ended in another state."}, "notes": ["A learned potential took the relaxation's first steps, and DFT finished it. No distortion of lower symmetry was looked for, except any that an order of spins or orbitals brings, so the crystal may be unstable against one.", "The values with spin–orbit coupling rest on a further run, with no atom moved. All the others leave it out.", "The hull is built from a list of measured and predicted phases of these elements, in the same method. Most of those were relaxed by a learned potential and then loosely by DFT, which in a few left the potential's cell as it was.", "In our tests the cohesive energies of 22 transition metals missed by 0.4 eV per atom on average, and a compound carries its elements' errors in proportion.", "The states at the Fermi level are averaged over about 0.1 eV.", "A label such as Hf1 counts that element's sites, in the structure's order.", "The formation energy is relative to hcp Hf and ω-Zr (lower in r²SCAN than its usual form).", "Our list of phases has no other structure of this formula, so none was compared."], "values": {"formation_energy_eV_per_atom": 0.007, "energy_above_hull_meV_per_atom": 18, "cohesive_energy_eV_per_atom": 6.19, "band_gap_eV": 0.0, "states_at_fermi_level_per_eV_per_atom": 0.65, "unenhanced_sommerfeld_coefficient_mJ_per_K2_per_mol_of_atoms": 1.53, "density_g_per_cm3": 11.49, "volume_Å3_per_atom": 22.64, "magnetic_order": "none", "formation_energy_with_spin_orbit_eV_per_atom": 0.005, "band_gap_with_spin_orbit_eV": 0.0, "states_at_fermi_level_with_spin_orbit_per_eV_per_atom": 0.67, "dimensions_of_bonding": 3, "is_polar": true, "nearest_neighbours_Å": {"Hf–Hf": 3.13, "Hf–Zr": 3.13}, "neighbours": {"Hf1": "8 Hf (4 at 3.13, 2 at 3.15 and 2 at 3.21 Å) and 4 Zr (2 at 3.20 and 2 at 3.22 Å) [anticuboctahedron]", "Hf2": "9 Hf (2 at 3.13, 1 at 3.15 and 6 at 3.21 Å) and 3 Zr (1 at 3.13 and 2 at 3.15 Å) [anticuboctahedron]", "Zr": "10 Hf at 3.13 to 3.22 Å and 2 Zr at 3.21 Å [anticuboctahedron]"}, "lowest_mixture_of_other_formulas": [{"formula": "Hf", "share_of_atoms": 0.625}, {"formula": "HfZr2", "space_group": "P6/mmm", "share_of_atoms": 0.375, "formation_energy_eV_per_atom": -0.03, "structure_is_from": "OQMD"}], "energy_above_that_mixture_meV_per_atom": 18}, "structure": {"cell": {"a": 3.209, "b": 10.147, "c": 5.563}, "sites": [["Hf", "2a", 0, 0, 0], ["Hf", "4d", 0, 0.2512, 0.3319], ["Zr", "2b", 0, 0.5, 0.9979]], "relaxed_in": "r²SCAN", "before_relaxation": {"source": "a calculated one from the Alexandria database", "space_group": "Imm2", "cell": {"a": 3.208, "b": 10.16, "c": 5.555}, "sites": [["Hf", "2a", 0, 0, 0], ["Hf", "4d", 0, 0.2511, 0.3326], ["Zr", "2b", 0, 0.5, 0.9985]]}}, "notes_on_the_results": {"notes": ["The relaxed crystal is itself among the listed phases, one from Alexandria.", "No lower state came from starting with parallel or opposed spins."]}, "run_times": {"relaxation_and_ground_state": ["The learned potential PET-MAD, first guess at the structure, which DFT may not use (4 atoms): 14 s on 4 vCPUs (AMD EPYC).", "r²SCAN single point, 9 runs: from 10 s (4 atoms, 96 k-points, spin-polarised) to 50 s (8 atoms, 200 k-points, spin-polarised, light settings) on 4 vCPUs (AMD EPYC), summing to 3.1 min.", "r²SCAN single point, 2 runs (8 atoms, spin-polarised, light settings): 16 s (216 k-points) and 19 s (240 k-points) on 16 vCPUs (AMD EPYC).", "r²SCAN relaxation (4 atoms, 432 k-points, 5 steps): 23 s on 4 vCPUs (AMD EPYC).", "r²SCAN relaxation (4 atoms, 2,304 k-points, 4 steps): 21 s on 16 vCPUs (AMD EPYC).", "r²SCAN single point with band energies (4 atoms, 480 k-points, bands at 372 k-points): 34 s on 4 vCPUs (AMD EPYC).", "r²SCAN single point with density of states (4 atoms, 1,944 k-points): 14 s on 16 vCPUs (AMD EPYC).", "r²SCAN+SOC single point with density of states (4 atoms, 1,944 k-points): 48 s on 16 vCPUs (AMD EPYC).", "Together these used 49 vCPU-minutes."]}}